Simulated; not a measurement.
{"formula": "LuAl2", "space_group": "Fd-3m", "property": "relaxed structure and ground state", "method": {"name": "r²SCAN+rVV10", "program": "dft", "in_general": "The crystal is relaxed with density functional theory in a plane-wave PAW code, using r²SCAN+rVV10, with spin. That is r²SCAN, a meta-GGA functional, with the nonlocal rVV10 term for dispersion forces. DFT starts from a learned potential's guess (PET-MAD or PET-OMat) where that lies near the starting structure, and from the starting structure too where the guess goes far. A few collinear magnetic orders are tried wherever a moment survives, and the relaxation keeps the starting symmetry unless such an order lowers it. All this is at 0 K, for perfectly ordered crystals, without zero-point energy, spin–orbit coupling or a Hubbard U."}, "structure": {"origin_choice": 2, "cell": {"a": 7.685}, "sites": [["Lu", "8a", 0.125, 0.125, 0.125], ["Al", "16d", 0.5, 0.5, 0.5]], "relaxed_in": "r²SCAN+rVV10", "starting_structure": "a calculated one from the Materials Project", "before_relaxation": {"space_group": "Fd-3m", "origin_choice": 2, "cell": {"a": 7.712}, "sites": [["Lu", "8a", 0.125, 0.125, 0.125], ["Al", "16d", 0.5, 0.5, 0.5]]}}, "values": {"volume_Å3_per_atom": 18.91, "density_g_per_cm3": 6.7, "formation_energy_eV_per_atom": -0.549, "cohesive_energy_eV_per_atom": 4.57, "band_gap_eV": 0.0, "magnetic_order": "none"}, "notes_on_the_results": {"notes": ["Relaxed LuAl₂: space group Fd-3m, 6 atoms in the primitive cell, 18.91 Å³ per atom, 6.70 g/cm³", "Neighbours: Lu has 12 Al at 3.19 Å and 4 Lu at 3.33 Å. Al has 6 Al at 2.72 Å and 6 Lu at 3.19 Å [icosahedron].", "Formation energy: −0.549 eV per atom, from hcp Lu (space group P6_3/mmc, ferromagnetic in r²SCAN+rVV10, unlike the real metal; the moments lower it by about 25 meV per atom) and fcc Al (space group Fm-3m).", "Cohesive energy: 4.57 eV per atom, from free atoms. The elements' own are Lu 4.59, Al 3.74. The calculated values leave out spin–orbit coupling, which lowers the cohesive energy of this crystal by 0.04 eV per atom, to 4.53. That estimate has only the changes in the elements' own cohesive energies.", "Magnetism: no moments. No lower state came from starting with parallel or opposed spins.", "Band gap (r²SCAN+rVV10): none, so it is a metal. The density of states at the Fermi level, averaged over about 0.1 eV, is 0.56 per eV per atom."]}, "run_times": {"this_calculation": ["r²SCAN+rVV10 single point, 9 runs (6 atoms): from 4 s (7×7×7 k-mesh, light settings) to 8 s (5×5×5 k-mesh, spin-polarised) on 4 vCPUs (AMD EPYC), summing to 50 s.", "r²SCAN+rVV10 single point, 3 runs (12 atoms, spin-polarised, light settings): from 5 s (256 k-points) to 6 s (216 k-points) on 16 vCPUs (AMD EPYC), summing to 16 s.", "r²SCAN+rVV10 relaxation (6 atoms, 7×7×7 k-mesh, 4 steps): 7 s on 4 vCPUs (AMD EPYC).", "r²SCAN+rVV10 single point with band energies (6 atoms, 7×7×7 k-mesh, bands at 72 k-points): 6 s on 4 vCPUs (AMD EPYC).", "Together these used 8.5 vCPU-minutes."]}}